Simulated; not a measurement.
{"formula": "Ba3Ag2Zn", "space_group": "Pnma", "property": "Bader charges", "method": {"name": "r²SCAN, with Bader's analysis of the density", "program": "our DFT code", "known_error": "In our tests on over 100 crystals, our DFT code's and VASP's mean charges of an element differed by 0.01 e in the median, and by about 0.3 e at most, in perchlorates, where our DFT code's match a calculation with all the electrons."}, "notes": ["Sites are numbered by element in the order of the structure's list, and are given only where an element's atoms differ by 0.05 e or more.", "A Bader charge is not an oxidation state: in a salt it's usually smaller, and in an alloy it also counts how the atoms share the space.", "Our own script averages the atoms' charges, and gives any maximum of the density on a bond between two like atoms of a non-metal or metalloid to those atoms.", "Electrons between the atoms, as in an electride, count as an atom's unless the density has a maximum there."], "values": {"mean_charges_e": {"Ba": 1.05, "Ag": -1.27, "Zn": -0.62}, "charges_of_unlike_sites_e": {"Ba1": 1.07, "Ba2": 1.01, "Ba3": 1.07, "Ag1": -1.36, "Ag2": -1.17}, "mean_basin_volumes_Å3": {"Ba": 35.6, "Ag": 42.7, "Zn": 28.6}}, "structure": {"cell": {"a": 13.55, "b": 4.678, "c": 13.925}, "sites": [["Ba", "4c", 0.0589, 0.25, 0.1246], ["Ba", "4c", 0.2108, 0.25, 0.8053], ["Ba", "4c", 0.378, 0.25, 0.0576], ["Ag", "4c", 0.2977, 0.25, 0.4839], ["Ag", "4c", 0.4687, 0.25, 0.8168], ["Zn", "4c", 0.1197, 0.25, 0.3651]], "relaxed_in": "r²SCAN", "starting_structure": "a calculated one from the Alexandria database"}, "ground_state": {"method": "r²SCAN", "program": "our DFT code", "energy_above_hull_meV_per_atom": 26, "magnetic_order": "none"}, "run_times": {"this_property": ["Our DFT code, r²SCAN single point with Bader charges (24 atoms, 108 k-points): 31 s on 16 vCPUs (AMD EPYC)."]}}